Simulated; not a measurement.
{"formula": "Pu2HCl8", "space_group": "P-1", "property": "refractive index and optical absorption", "method": {"name": "r²SCAN+rVV10 by independent particles, moved to HSE06's gap, without excitons, local fields, phonons or spin–orbit coupling", "program": "dft"}, "notes": ["Coordinates of k are in the reciprocal axes of the conventional cell.", "The remaining notes are on the crystal's structure and ground state.", "A partly filled 5f shell has several states in r²SCAN, and a calculation can end in one that is up to 0.1 eV per atom above the lowest, with another gap and another ranking of the magnetic orders. An order of the 5f electrons can distort a crystal far more here than it really does: in our tests it strained a cubic one by 3.5%.", "r²SCAN puts the filled 5f levels of plutonium too high and the empty ones too low, so the real gap may be much wider than r²SCAN's, as it was by 1.5 to 2 eV in our tests of three dioxides.", "r²SCAN+rVV10 can choose the wrong magnetic order, or give one to a crystal that really has none."], "caution": "Some of these results are doubtful; see the notes after them.", "values": {"refractive_index_at_589_nm": null, "onset_of_direct_absorption_at_1_per_μm_eV": null}, "structure": {"cell": {"a": 6.679, "b": 6.695, "c": 6.934, "alpha": 74.41, "beta": 84.07, "gamma": 66.81}, "sites": [["Pu", "2i", 0.4418, 0.7197, 0.6969], ["H", "1a", 0, 0, 0], ["Cl", "2i", 0.1802, 0.0556, 0.8632], ["Cl", "2i", 0.2402, 0.5467, 0.498], ["Cl", "2i", 0.2562, 0.5015, 0.0011], ["Cl", "2i", 0.2809, 0.0532, 0.3613]], "relaxed_in": "r²SCAN+rVV10", "starting_structure": "a calculated one from the Alexandria database"}, "ground_state": {"method": "r²SCAN+rVV10", "program": "dft", "energy_above_hull_meV_per_atom": 24, "magnetic_order": "ferromagnetic"}, "notes_on_the_results": {"notes": ["The unshifted direct gap is under 0.15 eV. The dipoles grow as one over that gap, and a shift doesn't shrink them, so the absorption near the edge can be far too high. So none of the figures in these notes is given as a value.", "Optical spectrum by independent particles, in the DFT code with r²SCAN+rVV10, without excitons, local fields, phonons or spin–orbit coupling. Every transition is moved up by 0.25 eV, which makes the least direct gap 0.34 eV, as in HSE06. That is also its band gap.", "The transition across r²SCAN+rVV10's least direct gap, at the zone-boundary point k = (0, 0.5, 0), is weak: its Kane energy 2|p|²/m is 0.02 eV, as a mean over polarisations. No transition at that point up to 3.0 eV higher has a mean Kane energy of 1 eV. But absorption is strong just above that gap, from transitions at other k-points, so this one doesn't describe the edge, which is given no Kane energy.", "Averaged over polarisations, absorption reaches 1 per μm (10⁴ cm⁻¹) at 0.34 eV, which is at the band gap of 0.34 eV, and 10 per μm at 0.39 eV. At 589 nm (2.10 eV) it is 2.8 per μm.", "Some polarisation reaches 1 per μm at 0.34 eV, and each has done so by 0.87 eV. But they don't all reach it at once until 1.74 eV, so no spread is given.", "Up to 7 eV, the mean ε₂, smoothed by 0.1 eV, has peaks of 13 at 0.4 eV, 0.97 at 2.8 eV and 2.5 at 5.2 eV.", "With the ions held, the mean permittivity is 10.04 in the static limit, for a long-wave index of 3.17 and a birefringence of 2.528. At 589 nm the mean refractive index is 2.02 (1.87 at 21° from b, 2.04 at 41° from c and 2.13 at 50° from c), with a birefringence of 0.257. That photon's energy lies above the direct gap, so the index there is the real part of a complex one, and can change fast with the wavelength. The mean index rises by 0.0918 from 656 to 486 nm, for an Abbe number of 11.1, which doesn't count, since the crystal absorbs at or near those wavelengths.", "Sunlight (AM1.5G) offers 68.1 mA/cm² above the band gap of 0.34 eV, of which a film 500 nm thick on a mirror, with no reflection at its front, absorbs 48.5. With only the radiative loss of a perfect absorber with that gap, the film's efficiency would be 4.5%.", "The shift exceeds the gap that it corrects, so the strength of the absorption near the edge is uncertain. In a magnet one shift for all transitions is crude, and those within an ion's own shell, which colour many such crystals, are missing. With Pu, spin–orbit coupling could lower the edge by anything from almost nothing to about 1.2 eV, and no value from this spectrum is corrected for that. If p, d or f levels of Pu form a band edge, spin–orbit coupling mixes them, which can brighten a weak or forbidden transition, though not one that parity forbids, and can shrink the spread between polarisations. r²SCAN+rVV10 misplaces the f levels of Pu, so the transitions from or to them are unreliable.", "The remaining notes are on the crystal's structure and ground state.", "The crystal's relaxation began in space group C2/m with 11 atoms in the primitive cell, and didn't keep that symmetry.", "The ground state's moments on plutonium are the spins alone, without the orbital moments that spin–orbit coupling brings. The real moments on plutonium, and their order, may be quite different, or they may vanish."], "on_the_method": {"known_error": "Our tests don't cover a spectrum that fails its checks."}}, "run_times": {"this_property": ["HSE06 single point with band energies, 3 runs (11 atoms, 3×3×3 k-mesh, spin-polarised): from 6.8 min to 18 min (both of those: bands at 10 k-points) on 16 vCPUs, summing to 35 min.", "PBEsol+U single point, 2 runs (11 atoms, 12 k-points, spin-polarised): 10 s to 2.6 min each on 4 vCPUs (Intel Xeon).", "PBEsol+U search for the lowest filling of the orbitals (11 atoms, 12 k-points, spin-polarised, light settings): 2.9 min on 4 vCPUs (Intel Xeon).", "r²SCAN+rVV10 single point with independent-particle optics, with its SCF unconverged, 4 runs (11 atoms, 378 k-points, spin-polarised): from 4.0 min (1 k-point for the optics, 39 empty bands) to 13 min (75 empty bands) on 16 vCPUs, summing to 34 min.", "r²SCAN+rVV10 single point with independent-particle optics, 2 runs (11 atoms, 378 k-points, spin-polarised): 16 min (1 k-point for the optics, 39 empty bands) and 24 min (75 empty bands, k·p interpolation between the k-points) on 32 vCPUs (Intel Xeon).", "Together these used 40 vCPU-hours."]}}